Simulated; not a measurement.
{"series": "Added F atoms in amorphous In–Zn oxide (In:Zn = 1:1)", "what_changes": "the site", "about": "These values are gathered from the members' own records, and the series may have further members that aren't given here. A pair of members is compared in the methods that have both. The methods disagree on it if two put it in opposite orders, each by more than any stated margin, and it's otherwise too close to tell if one is within that margin. Signs are counted likewise. A percentage is null where the mean size is within the margin. Agreement between methods doesn't show that they're right.", "quantities": [{"quantity": "the formation energy at charge −1, in eV", "methods_and_checks": ["Plane-wave PAW DFT in our DFT code, in periodic amorphous cells of about 72 metal atoms that a learned potential quenched and r²SCAN relaxed. r²SCAN found the structures, and the hybrids are single points there. DD-PBE0 has 1/ε∞ of exact exchange, and HISS is a double range-separated hybrid. Each site is an O that was chosen at random, apart from its cell's others. \"HSE06, relaxed\" is no single point, but has each structure converged again in HSE06. At each charge DFT relaxed starting structures about the site. Where a first round of those gave a form of the wanted sort, with an even number of electrons, a learned potential proposed more. The lowest form of that sort was taken, which needn't be the lowest in the cell. Where hops were searched, it then settled, step by step, into any lower minimum that it reaches with its charge kept, either over less than 0.2 eV or, if that minimum is no hop away, by a way no higher than its lowest hop. The film wasn't annealed about it. Only the ion F⁻ was searched, between the film's atoms or in the place of an O that it pushes out. The first starts lay within about 3.5 Å of the chosen O, and were followed wherever they relaxed to. A formation energy has the Fermi level at the same method's conduction edge, counts F from ½F₂ at rest, and has Kumagai and Oba's correction for a charge's images. A site that has no such form, as one that traps nothing, has no value. At 30 sites of ten such defects in three compositions, r²SCAN's search was repeated with up to twice the starts and other random shakes. Of their 55 forms, 51 kept their energy within 0.05 eV. The other four differed by 0.3 to 0.5 eV (20 to 35% of r²SCAN's mean gap), two each way, so a search can miss a lower form. In cells four times as large, relaxed again in r²SCAN at the lower cutoff and with no new search, 55 formation energies moved by 0.13 eV, and 39 levels by 0.12 (root mean squares; both about 9% of that gap). Those of charged added O, of two holes and of two trapped electrons moved by up to 0.5. At the same structures, 16 r²SCAN levels differed in VASP by 0.04 eV, and 47 formation energies by 0.08 (root mean squares; 3 and 6% of that gap). No energy or level of this defect in an amorphous film was compared with a measurement, so those and their trends with composition are unchecked. In crystals, the enthalpies of making ZnF₂ and GaF₃ from their metals' oxides and F₂, with O₂ given off, were compared with measured ones, at 298 K and with r²SCAN's harmonic modes. HSE06's were 2.5% off (0.05 eV for each F; a root mean square), within our bar of 0.2 eV, r²SCAN's and DD-PBE0's 3%, and HISS's 6%. HSE06's gap of amorphous InGaZnO₄ is 21% under measured ones, and DD-PBE0's and HISS's are 8 to 9% over."], "members": [{"member": "cell 1, site 74", "note": "Its own metals are InZn2.", "r²SCAN": -3.07}, {"member": "cell 1, site 97", "note": "Its own metals are InZn2.", "r²SCAN": -3.07}, {"member": "cell 2, site 135", "note": "Its own metals are InZn.", "r²SCAN": -2.9}, {"member": "cell 2, site 93", "note": "Its own metals are In3Zn.", "r²SCAN": -3.16}, {"member": "cell 3, site 123", "note": "Its own metals are InZn2.", "r²SCAN": -2.88}, {"member": "cell 3, site 139", "note": "Its own metals are Zn3.", "r²SCAN": -2.54}, {"member": "cell 4, site 126", "note": "Its own metals are InZn3.", "r²SCAN": -2.79}, {"member": "cell 4, site 161", "note": "Its own metals are InZn2.", "r²SCAN": -3.06}, {"member": "cell 5, site 105", "note": "Its own metals are In2Zn.", "r²SCAN": -2.82}, {"member": "cell 5, site 97", "note": "Its own metals are InZn. A form of it settled lower while its hops were searched.", "r²SCAN": -3.37}, {"member": "cell 6, site 148", "note": "Its own metals are In2Zn. A form of it is a lower one that the search for its hops met.", "r²SCAN": -2.83}, {"member": "cell 6, site 82", "note": "Its own metals are InZn2.", "r²SCAN": -3.24}, {"member": "cell 7, site 131", "note": "Its own metals are In2.", "r²SCAN": -3.09}, {"member": "cell 7, site 147", "note": "Its own metals are InZn2.", "r²SCAN": -2.54}], "agreement": {"margin": 0.05, "all methods": {"on_each_member's_sign": {"agree": 14, "disagree": 0}, "on_each_pair's_order": {"agree": 71, "disagree": 1, "too_close_to_tell": 19}}}}, {"quantity": "the barrier of the lowest hop found at charge −1 (F moves to another place), in eV"}]}